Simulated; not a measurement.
{"material": "amorphous Al₀.₅Zr₀.₅O₁.₀₇N₀.₄₆ on GaN", "family": "amorphous insulators on GaN and silicon carbide", "design": {"channel": "GaN", "host": "Zr", "guest": "Al", "share": 0.5, "nitrogen": 0.3}, "what": "one periodic stack of amorphous Al₀.₅Zr₀.₅O₁.₀₇N₀.₄₆ and GaN(0001), with two interfaces", "formula": "Al24Ga120Zr24H18N144O57", "method": "Quenched from the melt with the learned potential PET-MAD, and partly relaxed in r²SCAN with the channel's inner planes held. The barriers use this stack's line-up, HSE06 edges for the channel, and dielectric-dependent PBE0 edges for the vibrating glass. The channel is two mirrored halves, whose backs are capped with hydrogen and face each other across a gap.", "check_against_measurements": {"summary": "Barriers for holes were compared with 18 photoemission values from three groups, mostly of simple oxides on GaN. A change of insulator within one group's values was 0.63 eV off, against 1.03 eV for predicting no change, but among the metal oxides alone it was hardly better than predicting no change. Barriers for electrons failed the same check (1.6 eV off, no better than no change), and oxynitrides, the interface's own dipole and the other properties are unchecked.", "properties": {"barrier for holes": {"bar": "missed, with an error in a change of 0.63 eV, where 0.5 was allowed and predicting no change gives 1.03", "least_change_taken_as_resolved": "0.65 eV"}}, "failed": {"barrier for electrons": "an error in a change of 1.63 eV, against a bar of 0.50 and 1.60 for predicting no change"}}, "known_limit": "Against 12 measured cases on GaN and SiC, ten of this method's conduction edges were within about 0.8 eV, as often high as low. MgO's was about 3 eV too low, and that of an oxide of Al and Ti 1.5 eV too high. So a change in the barrier for electrons between insulators was no better than predicting none.", "caveats": ["By our own rule, a cell is partly crystallised if its cations' strongest Bragg peak is over half a perfect crystal's. Glassy ones have 0.15 to 0.4 of it, and some lie between.", "The hybrid's gaps of these glasses can miss those of real films by about 2 eV either way. Silica's is 9.9 eV against a measured 8.9 (Afanas'ev and Stesmans, 2000), and MgO's barriers on GaN are 2.3 eV for holes and 0.1 for electrons, against a measured 1.2 and 2.8 (Supardan and colleagues, 2019)."], "against_photoemission": "This very pair wasn't compared. In the check's Al₂O₃ on GaN, the insulator's conduction edge over the channel's valence edge is 0.13 eV above the median of 3 series of measurements (whose values span 0.8 eV), and the barrier for holes is within 0.1 eV of the median of 2 series of measurements (whose values span 0.8 eV). In the check's Al₀.₆₄Ti₀.₃₆O₁.₆₈ on GaN, the insulator's conduction edge over the channel's valence edge is 1.55 eV above one group's measured value, and the barrier for holes is 0.66 eV above one group's measured value. In the check's ZrO₂ on GaN, the insulator's conduction edge over the channel's valence edge is 0.32 eV below one group's measured value, and the barrier for holes is 0.75 eV above one group's measured value. Nitrogen moves the valence edge, and this design may miss by another amount.", "quench_ps": 13.8, "partly_crystallised": false, "strongest_bragg_peak_of_the_cations": 0.399, "barriers_ev": {"electrons": 1.207, "holes": 0.035}, "r2scan_gap_at_one_k_point_ev": 1.508, "largest_force_left_ev_angstrom": 0.202, "structure_from_learned_potential": {"lattice_angstrom": [[9.567, 5.524, 0.0], [-9.567, 5.524, 0.0], [0.0, 0.0, 46.13]], "sites_fractional": [["Ga", 0.0069, 0.5091, 0.611], ["Ga", 0.1687, 0.8353, 0.6082], ["Ga", 0.0148, 0.0147, 0.6105], ["Ga", 0.1728, 0.3388, 0.6064], ["Ga", 0.3384, 0.667, 0.6049], ["Ga", 0.3389, 0.1714, 0.6073], ["Ga", 0.5039, 0.5026, 0.6073], ["Ga", 0.6743, 0.8382, 0.6082], ["Ga", 0.5092, 0.0026, 0.6079], ["Ga", 0.6707, 0.3315, 0.6068], ["Ga", 0.8359, 0.6768, 0.6093], ["Ga", 0.8362, 0.1692, 0.6076], ["N", 0.1709, 0.671, 0.5941], ["N", 0.3387, 0.0022, 0.596], ["N", 0.1755, 0.174, 0.5934], ["N", 0.3383, 0.5012, 0.5926], ["N", 0.5064, 0.8353, 0.5939], ["N", 0.505, 0.3364, 0.5938], ["N", 0.6689, 0.6701, 0.5941], ["N", 0.8416, 0.0048, 0.5949], ["N", 0.6714, 0.1666, 0.5926], ["N", 0.8377, 0.5057, 0.5961], ["N", 0.0066, 0.842, 0.5947], ["N", 0.0043, 0.3404, 0.5954], ["Ga", 0.1663, 0.6668, 0.5518], ["Ga", 0.3339, 1.0, 0.5523], ["Ga", 0.167, 0.1667, 0.5515], ["Ga", 0.3341, 0.4996, 0.5509], ["Ga", 0.5016, 0.834, 0.5516], ["Ga", 0.5005, 0.3338, 0.5516], ["Ga", 0.6671, 0.6672, 0.5519], ["Ga", 0.8348, 0.0006, 0.5523], ["Ga", 0.6673, 0.1664, 0.5511], ["Ga", 0.8344, 0.5012, 0.5528], ["Ga", 0.0007, 0.8348, 0.5524], ["Ga", 0.0003, 0.3347, 0.5523], ["N", 0.0, 0.5, 0.538], ["N", 0.1667, 0.8333, 0.538], ["N", 0.0, 0.0, 0.538], ["N", 0.1667, 0.3333, 0.538], ["N", 0.3333, 0.6667, 0.538], ["N", 0.3333, 0.1667, 0.538], ["N", 0.5, 0.5, 0.538], ["N", 0.6667, 0.8333, 0.538], ["N", 0.5, 0.0, 0.538], ["N", 0.6667, 0.3333, 0.538], ["N", 0.8333, 0.6667, 0.538], ["N", 0.8333, 0.1667, 0.538], ["Ga", 0.0, 0.5, 0.4956], ["Ga", 0.1667, 0.8333, 0.4956], ["Ga", 0.0, 0.0, 0.4956], ["Ga", 0.1667, 0.3333, 0.4956], ["Ga", 0.3333, 0.6667, 0.4956], ["Ga", 0.3333, 0.1667, 0.4956], ["Ga", 0.5, 0.5, 0.4956], ["Ga", 0.6667, 0.8333, 0.4956], ["Ga", 0.5, 0.0, 0.4956], ["Ga", 0.6667, 0.3333, 0.4956], ["Ga", 0.8333, 0.6667, 0.4956], ["Ga", 0.8333, 0.1667, 0.4956], ["N", 0.1667, 0.6667, 0.4817], ["N", 0.3333, 1.0, 0.4817], ["N", 0.1667, 0.1667, 0.4817], ["N", 0.3333, 0.5, 0.4817], ["N", 0.5, 0.8333, 0.4817], ["N", 0.5, 0.3333, 0.4817], ["N", 0.6667, 0.6667, 0.4817], ["N", 0.8333, 1.0, 0.4817], ["N", 0.6667, 0.1667, 0.4817], ["N", 0.8333, 0.5, 0.4817], ["N", 0.0, 0.8333, 0.4817], ["N", 1.0, 0.3333, 0.4817], ["Ga", 0.1667, 0.6667, 0.4393], ["Ga", 0.3333, 1.0, 0.4393], ["Ga", 0.1667, 0.1667, 0.4393], ["Ga", 0.3333, 0.5, 0.4393], ["Ga", 0.5, 0.8333, 0.4393], ["Ga", 0.5, 0.3333, 0.4393], ["Ga", 0.6667, 0.6667, 0.4393], ["Ga", 0.8333, 1.0, 0.4393], ["Ga", 0.6667, 0.1667, 0.4393], ["Ga", 0.8333, 0.5, 0.4393], ["Ga", 0.0, 0.8333, 0.4393], ["Ga", 1.0, 0.3333, 0.4393], ["N", 0.0, 0.5, 0.4254], ["N", 0.1667, 0.8333, 0.4254], ["N", 0.0, 0.0, 0.4254], ["N", 0.1667, 0.3333, 0.4254], ["N", 0.3333, 0.6667, 0.4254], ["N", 0.3333, 0.1667, 0.4254], ["N", 0.5, 0.5, 0.4254], ["N", 0.6667, 0.8333, 0.4254], ["N", 0.5, 0.0, 0.4254], ["N", 0.6667, 0.3333, 0.4254], ["N", 0.8333, 0.6667, 0.4254], ["N", 0.8333, 0.1667, 0.4254], ["Ga", 0.0, 0.5, 0.383], ["Ga", 0.1667, 0.8333, 0.383], ["Ga", 0.0, 0.0, 0.383], ["Ga", 0.1667, 0.3333, 0.383], ["Ga", 0.3333, 0.6667, 0.383], ["Ga", 0.3333, 0.1667, 0.383], ["Ga", 0.5, 0.5, 0.383], ["Ga", 0.6667, 0.8333, 0.383], ["Ga", 0.5, 0.0, 0.383], ["Ga", 0.6667, 0.3333, 0.383], ["Ga", 0.8333, 0.6667, 0.383], ["Ga", 0.8333, 0.1667, 0.383], ["N", 0.1667, 0.6667, 0.3691], ["N", 0.3333, 1.0, 0.3691], ["N", 0.1667, 0.1667, 0.3691], ["N", 0.3333, 0.5, 0.3691], ["N", 0.5, 0.8333, 0.3691], ["N", 0.5, 0.3333, 0.3691], ["N", 0.6667, 0.6667, 0.3691], ["N", 0.8333, 1.0, 0.3691], ["N", 0.6667, 0.1667, 0.3691], ["N", 0.8333, 0.5, 0.3691], ["N", 0.0, 0.8333, 0.3691], ["N", 1.0, 0.3333, 0.3691], ["H", 0.3333, 1.0, 0.347], ["H", 0.1667, 0.1667, 0.347], ["H", 0.3333, 0.5, 0.347], ["H", 0.5, 0.8333, 0.347], ["H", 0.6667, 0.6667, 0.347], ["H", 0.6667, 0.1667, 0.347], ["H", 0.8333, 0.5, 0.347], ["H", 0.0, 0.8333, 0.347], ["H", 1.0, 0.3333, 0.347], ["Ga", 0.9969, 0.4995, 0.0012], ["Ga", 0.1578, 0.8263, 0.9992], ["Ga", 0.9882, 0.9908, 0.0014], ["Ga", 0.169, 0.3341, 0.0007], ["Ga", 0.3323, 0.6685, 0.9996], ["Ga", 0.3258, 0.1659, 0.9973], ["Ga", 0.5038, 0.5042, 0.9983], ["Ga", 0.6608, 0.8346, 0.0012], ["Ga", 0.493, 0.9999, 0.9988], ["Ga", 0.6671, 0.3309, 0.0032], ["Ga", 0.8301, 0.6633, 0.0002], ["Ga", 0.8286, 0.1634, 0.9993], ["N", 0.1649, 0.6645, 0.014], ["N", 0.3254, 0.9984, 0.0116], ["N", 0.162, 0.1629, 0.014], ["N", 0.3365, 0.503, 0.0132], ["N", 0.4933, 0.8361, 0.0142], ["N", 0.4957, 0.3317, 0.0124], ["N", 0.6661, 0.6677, 0.0137], ["N", 0.8269, 0.9995, 0.0154], ["N", 0.6607, 0.1607, 0.0142], ["N", 0.8318, 0.4986, 0.0153], ["N", 0.9955, 0.8274, 0.0144], ["N", 0.9984, 0.3319, 0.0132], ["Ga", 0.167, 0.6666, 0.0563], ["Ga", 0.3324, 0.0001, 0.0553], ["Ga", 0.1665, 0.166, 0.0561], ["Ga", 0.3343, 0.5009, 0.0559], ["Ga", 0.4991, 0.8341, 0.0563], ["Ga", 0.4984, 0.333, 0.0557], ["Ga", 0.6667, 0.6666, 0.0562], ["Ga", 0.8327, 0.0003, 0.0568], ["Ga", 0.666, 0.1648, 0.0565], ["Ga", 0.8338, 0.5005, 0.0571], ["Ga", 0.9996, 0.8325, 0.0565], ["Ga", 0.9997, 0.3327, 0.056], ["N", 0.0, 0.5, 0.0702], ["N", 0.1667, 0.8333, 0.0702], ["N", 0.0, 0.0, 0.0702], ["N", 0.1667, 0.3333, 0.0702], ["N", 0.3333, 0.6667, 0.0702], ["N", 0.3333, 0.1667, 0.0702], ["N", 0.5, 0.5, 0.0702], ["N", 0.6667, 0.8333, 0.0702], ["N", 0.5, 0.0, 0.0702], ["N", 0.6667, 0.3333, 0.0702], ["N", 0.8333, 0.6667, 0.0702], ["N", 0.8333, 0.1667, 0.0702], ["Ga", 0.0, 0.5, 0.1126], ["Ga", 0.1667, 0.8333, 0.1126], ["Ga", 0.0, 0.0, 0.1126], ["Ga", 0.1667, 0.3333, 0.1126], ["Ga", 0.3333, 0.6667, 0.1126], ["Ga", 0.3333, 0.1667, 0.1126], ["Ga", 0.5, 0.5, 0.1126], ["Ga", 0.6667, 0.8333, 0.1126], ["Ga", 0.5, 0.0, 0.1126], ["Ga", 0.6667, 0.3333, 0.1126], ["Ga", 0.8333, 0.6667, 0.1126], ["Ga", 0.8333, 0.1667, 0.1126], ["N", 0.1667, 0.6667, 0.1265], ["N", 0.3333, 1.0, 0.1265], ["N", 0.1667, 0.1667, 0.1265], ["N", 0.3333, 0.5, 0.1265], ["N", 0.5, 0.8333, 0.1265], ["N", 0.5, 0.3333, 0.1265], ["N", 0.6667, 0.6667, 0.1265], ["N", 0.8333, 1.0, 0.1265], ["N", 0.6667, 0.1667, 0.1265], ["N", 0.8333, 0.5, 0.1265], ["N", 0.0, 0.8333, 0.1265], ["N", 1.0, 0.3333, 0.1265], ["Ga", 0.1667, 0.6667, 0.1689], ["Ga", 0.3333, 1.0, 0.1689], ["Ga", 0.1667, 0.1667, 0.1689], ["Ga", 0.3333, 0.5, 0.1689], ["Ga", 0.5, 0.8333, 0.1689], ["Ga", 0.5, 0.3333, 0.1689], ["Ga", 0.6667, 0.6667, 0.1689], ["Ga", 0.8333, 1.0, 0.1689], ["Ga", 0.6667, 0.1667, 0.1689], ["Ga", 0.8333, 0.5, 0.1689], ["Ga", 0.0, 0.8333, 0.1689], ["Ga", 1.0, 0.3333, 0.1689], ["N", 0.0, 0.5, 0.1828], ["N", 0.1667, 0.8333, 0.1828], ["N", 0.0, 0.0, 0.1828], ["N", 0.1667, 0.3333, 0.1828], ["N", 0.3333, 0.6667, 0.1828], ["N", 0.3333, 0.1667, 0.1828], ["N", 0.5, 0.5, 0.1828], ["N", 0.6667, 0.8333, 0.1828], ["N", 0.5, 0.0, 0.1828], ["N", 0.6667, 0.3333, 0.1828], ["N", 0.8333, 0.6667, 0.1828], ["N", 0.8333, 0.1667, 0.1828], ["Ga", 0.0, 0.5, 0.2252], ["Ga", 0.1667, 0.8333, 0.2252], ["Ga", 0.0, 0.0, 0.2252], ["Ga", 0.1667, 0.3333, 0.2252], ["Ga", 0.3333, 0.6667, 0.2252], ["Ga", 0.3333, 0.1667, 0.2252], ["Ga", 0.5, 0.5, 0.2252], ["Ga", 0.6667, 0.8333, 0.2252], ["Ga", 0.5, 0.0, 0.2252], ["Ga", 0.6667, 0.3333, 0.2252], ["Ga", 0.8333, 0.6667, 0.2252], ["Ga", 0.8333, 0.1667, 0.2252], ["N", 0.1667, 0.6667, 0.2391], ["N", 0.3333, 1.0, 0.2391], ["N", 0.1667, 0.1667, 0.2391], ["N", 0.3333, 0.5, 0.2391], ["N", 0.5, 0.8333, 0.2391], ["N", 0.5, 0.3333, 0.2391], ["N", 0.6667, 0.6667, 0.2391], ["N", 0.8333, 1.0, 0.2391], ["N", 0.6667, 0.1667, 0.2391], ["N", 0.8333, 0.5, 0.2391], ["N", 0.0, 0.8333, 0.2391], ["N", 1.0, 0.3333, 0.2391], ["H", 0.3333, 1.0, 0.2612], ["H", 0.1667, 0.1667, 0.2612], ["H", 0.3333, 0.5, 0.2612], ["H", 0.5, 0.8333, 0.2612], ["H", 0.6667, 0.6667, 0.2612], ["H", 0.6667, 0.1667, 0.2612], ["H", 0.8333, 0.5, 0.2612], ["H", 0.0, 0.8333, 0.2612], ["H", 1.0, 0.3333, 0.2612], ["Zr", 0.551, 0.7425, 0.8333], ["O", 0.3728, 0.3936, 0.9048], ["O", 0.9601, 0.0112, 0.7498], ["Al", 0.9759, 0.6352, 0.941], ["O", 0.5011, 0.6725, 0.6861], ["O", 0.6502, 0.8534, 0.741], ["N", 0.4482, 0.9817, 0.7537], ["O", 0.5277, 0.9858, 0.6476], ["O", 0.8421, 0.3644, 0.797], ["Zr", 0.9684, 0.7921, 0.7324], ["O", 0.6787, 0.0663, 0.911], ["O", 0.9572, 0.1954, 0.8077], ["Zr", 0.2942, 0.5624, 0.7877], ["Zr", 0.1399, 0.7869, 0.8121], ["Zr", 0.2829, 0.0117, 0.7504], ["Al", 0.6344, 0.5049, 0.8421], ["O", 0.4544, 0.3642, 0.8459], ["N", 0.8484, 0.7156, 0.6497], ["O", 0.575, 0.2367, 0.8066], ["Al", 0.8298, 0.0637, 0.8307], ["Al", 0.3522, 0.5001, 0.6677], ["Zr", 0.219, 0.4209, 0.7283], ["Zr", 0.8167, 0.0341, 0.7252], ["O", 0.6516, 0.6095, 0.7264], ["N", 0.8609, 0.0172, 0.8684], ["O", 0.4809, 0.0287, 0.9559], ["Zr", 0.4479, 0.8151, 0.7329], ["O", 0.0984, 0.0738, 0.8197], ["O", 0.1582, 0.8132, 0.6506], ["O", 0.8271, 0.6227, 0.9607], ["N", 0.756, 0.4454, 0.8522], ["N", 0.6992, 0.3906, 0.7462], ["N", 0.0292, 0.5396, 0.6531], ["Al", 0.1165, 0.133, 0.9483], ["N", 0.6261, 0.5307, 0.8011], ["O", 0.188, 0.3471, 0.6474], ["N", 0.1572, 0.3089, 0.8604], ["Zr", 0.5185, 0.6878, 0.9341], ["O", 0.8302, 0.7467, 0.7697], ["Al", 0.1946, 0.2041, 0.6661], ["O", 0.292, 0.9629, 0.9095], ["N", 0.9657, 0.98, 0.9613], ["O", 0.8439, 0.8561, 0.6998], ["O", 0.3466, 0.6891, 0.959], ["O", 0.1942, 0.5013, 0.6889], ["O", 0.7747, 0.9085, 0.8113], ["O", 0.6227, 0.2688, 0.6442], ["Al", 0.8106, 0.8271, 0.8773], ["N", 0.3199, 0.3377, 0.6964], ["Zr", 0.4947, 0.3843, 0.7278], ["Al", 0.2208, 0.6542, 0.6689], ["N", 0.6256, 0.4361, 0.6891], ["Al", 0.0436, 0.1448, 0.8807], ["N", 0.3045, 0.62, 0.7428], ["Zr", 0.2757, 0.7809, 0.9286], ["N", 0.5156, 0.5088, 0.9548], ["O", 0.5687, 0.8942, 0.857], ["O", 0.4917, 0.4873, 0.6477], ["Zr", 0.4375, 0.3454, 0.7956], ["N", 0.8183, 0.1677, 0.9576], ["O", 0.1862, 0.6517, 0.7985], ["O", 0.0205, 0.1506, 0.9181], ["Zr", 0.6104, 0.6686, 0.7663], ["Zr", 0.0104, 0.3376, 0.9414], ["N", 0.4177, 0.2181, 0.7593], ["O", 0.7064, 0.7982, 0.9091], ["Al", 0.1255, 0.2428, 0.8232], ["O", 0.835, 0.5416, 0.9113], ["O", 0.6933, 0.8486, 0.6496], ["Zr", 0.8075, 0.9788, 0.9382], ["Al", 0.5041, 0.2948, 0.666], ["Zr", 0.6044, 0.1929, 0.7654], ["Al", 0.7746, 0.4435, 0.709], ["Zr", 0.6671, 0.6366, 0.6825], ["O", 0.1339, 0.7831, 0.9594], ["N", 0.1779, 0.3278, 0.9591], ["O", 0.7455, 0.1588, 0.8444], ["O", 0.9977, 0.5005, 0.9598], ["O", 0.6628, 0.0062, 0.6936], ["N", 0.118, 0.8988, 0.777], ["Zr", 0.3095, 0.9616, 0.6803], ["Al", 0.3465, 0.3604, 0.9422], ["O", 0.0899, 0.3761, 0.7629], ["O", 0.687, 0.3233, 0.9632], ["N", 0.6381, 0.8374, 0.961], ["N", 0.4201, 0.4684, 0.7583], ["O", 0.7872, 0.158, 0.7562], ["Zr", 0.6648, 0.4492, 0.936], ["Al", 0.7287, 0.2992, 0.8296], ["O", 0.9106, 0.6262, 0.7001], ["O", 0.8244, 0.1896, 0.6475], ["O", 0.0497, 0.408, 0.903], ["N", 0.3042, 0.1753, 0.9536], ["Al", 0.1642, 0.9384, 0.8805], ["N", 0.1677, 0.9275, 0.7124], ["Zr", 0.9599, 0.9465, 0.7899], ["O", 0.8017, 0.3132, 0.6923], ["Al", 0.8776, 0.8951, 0.6622], ["O", 0.9696, 0.8208, 0.8808], ["O", 0.3417, 0.645, 0.6446], ["O", 0.2045, 0.8711, 0.8507], ["Al", 0.6563, 0.1514, 0.6698], ["O", 0.998, 0.228, 0.7062], ["O", 0.0943, 0.6794, 0.9091], ["Al", 0.9265, 0.2841, 0.7785], ["Zr", 0.2072, 0.5204, 0.874], ["Zr", 0.9781, 0.3346, 0.6732], ["O", 0.1944, 0.1124, 0.8811], ["O", 0.6848, 0.6784, 0.856], ["Al", 0.6961, 0.039, 0.8754], ["O", 0.5578, 0.2385, 0.9187], ["N", 0.4934, 0.7279, 0.791], ["O", 0.2657, 0.3638, 0.8034], ["O", 0.3567, 0.5923, 0.8414], ["Al", 0.5416, 0.8501, 0.6701], ["Al", 0.6563, 0.1608, 0.9407], ["Al", 0.3963, 0.1048, 0.9331], ["O", 0.078, 0.5644, 0.854], ["Al", 0.3181, 0.3004, 0.8719], ["O", 0.358, 0.6801, 0.9038], ["Al", 0.9766, 0.6709, 0.6636], ["Zr", 0.8211, 0.543, 0.7825], ["N", 0.0338, 0.0494, 0.6513], ["Zr", 0.936, 0.6054, 0.8689], ["O", 0.3326, 0.178, 0.6492], ["O", 0.938, 0.6766, 0.8204], ["O", 0.4915, 0.1449, 0.6887], ["O", 0.9685, 0.6329, 0.7539], ["N", 0.3599, 0.8131, 0.6899]]}, "structure_after_r2scan": {"lattice_angstrom": [[9.567, 5.524, 0.0], [-9.567, 5.524, 0.0], [0.0, 0.0, 46.13]], "sites_fractional": [["Ga", 0.0059, 0.5068, 0.6114], ["Ga", 0.167, 0.8336, 0.6088], ["Ga", 0.0144, 0.0128, 0.6109], ["Ga", 0.1715, 0.3371, 0.6067], ["Ga", 0.3364, 0.6651, 0.6052], ["Ga", 0.3381, 0.1699, 0.6077], ["Ga", 0.5027, 0.5024, 0.6073], ["Ga", 0.673, 0.8364, 0.6082], ["Ga", 0.5089, 0.0006, 0.6082], ["Ga", 0.6698, 0.3282, 0.607], ["Ga", 0.8344, 0.6748, 0.6091], ["Ga", 0.8356, 0.1671, 0.6079], ["N", 0.1696, 0.67, 0.5943], ["N", 0.3379, 0.0006, 0.5963], ["N", 0.175, 0.1727, 0.5936], ["N", 0.3366, 0.4995, 0.5926], ["N", 0.5049, 0.8329, 0.5939], ["N", 0.5046, 0.3354, 0.5943], ["N", 0.668, 0.6688, 0.5938], ["N", 0.841, 0.0031, 0.5949], ["N", 0.671, 0.1641, 0.5925], ["N", 0.8362, 0.5031, 0.5962], ["N", 0.006, 0.8403, 0.5947], ["N", 0.0033, 0.3384, 0.5955], ["Ga", 0.166, 0.6668, 0.552], ["Ga", 0.3337, 0.9996, 0.5526], ["Ga", 0.1669, 0.1667, 0.5517], ["Ga", 0.3338, 0.4994, 0.551], ["Ga", 0.5014, 0.8336, 0.5518], ["Ga", 0.5005, 0.3338, 0.5519], ["Ga", 0.6671, 0.6672, 0.5518], ["Ga", 0.8348, 0.0005, 0.5525], ["Ga", 0.6673, 0.1661, 0.5512], ["Ga", 0.8343, 0.5009, 0.553], ["Ga", 0.0008, 0.8348, 0.5525], ["Ga", 0.0001, 0.3345, 0.5525], ["N", 0.0, 0.5, 0.538], ["N", 0.1667, 0.8333, 0.538], ["N", 0.0, 0.0, 0.538], ["N", 0.1667, 0.3333, 0.538], ["N", 0.3333, 0.6667, 0.538], ["N", 0.3333, 0.1667, 0.538], ["N", 0.5, 0.5, 0.538], ["N", 0.6667, 0.8333, 0.538], ["N", 0.5, 0.0, 0.538], ["N", 0.6667, 0.3333, 0.538], ["N", 0.8333, 0.6667, 0.538], ["N", 0.8333, 0.1667, 0.538], ["Ga", 0.0, 0.5, 0.4956], ["Ga", 0.1667, 0.8333, 0.4956], ["Ga", 0.0, 0.0, 0.4956], ["Ga", 0.1667, 0.3333, 0.4956], ["Ga", 0.3333, 0.6667, 0.4956], ["Ga", 0.3333, 0.1667, 0.4956], ["Ga", 0.5, 0.5, 0.4956], ["Ga", 0.6667, 0.8333, 0.4956], ["Ga", 0.5, 0.0, 0.4956], ["Ga", 0.6667, 0.3333, 0.4956], ["Ga", 0.8333, 0.6667, 0.4956], ["Ga", 0.8333, 0.1667, 0.4956], ["N", 0.1667, 0.6667, 0.4817], ["N", 0.3333, 1.0, 0.4817], ["N", 0.1667, 0.1667, 0.4817], ["N", 0.3333, 0.5, 0.4817], ["N", 0.5, 0.8333, 0.4817], ["N", 0.5, 0.3333, 0.4817], ["N", 0.6667, 0.6667, 0.4817], ["N", 0.8333, 1.0, 0.4817], ["N", 0.6667, 0.1667, 0.4817], ["N", 0.8333, 0.5, 0.4817], ["N", 0.0, 0.8333, 0.4817], ["N", 1.0, 0.3333, 0.4817], ["Ga", 0.1667, 0.6667, 0.4393], ["Ga", 0.3333, 1.0, 0.4393], ["Ga", 0.1667, 0.1667, 0.4393], ["Ga", 0.3333, 0.5, 0.4393], ["Ga", 0.5, 0.8333, 0.4393], ["Ga", 0.5, 0.3333, 0.4393], ["Ga", 0.6667, 0.6667, 0.4393], ["Ga", 0.8333, 1.0, 0.4393], ["Ga", 0.6667, 0.1667, 0.4393], ["Ga", 0.8333, 0.5, 0.4393], ["Ga", 0.0, 0.8333, 0.4393], ["Ga", 1.0, 0.3333, 0.4393], ["N", 0.0, 0.5, 0.4254], ["N", 0.1667, 0.8333, 0.4254], ["N", 0.0, 0.0, 0.4254], ["N", 0.1667, 0.3333, 0.4254], ["N", 0.3333, 0.6667, 0.4254], ["N", 0.3333, 0.1667, 0.4254], ["N", 0.5, 0.5, 0.4254], ["N", 0.6667, 0.8333, 0.4254], ["N", 0.5, 0.0, 0.4254], ["N", 0.6667, 0.3333, 0.4254], ["N", 0.8333, 0.6667, 0.4254], ["N", 0.8333, 0.1667, 0.4254], ["Ga", 0.0, 0.5, 0.383], ["Ga", 0.1667, 0.8333, 0.383], ["Ga", 0.0, 0.0, 0.383], ["Ga", 0.1667, 0.3333, 0.383], ["Ga", 0.3333, 0.6667, 0.383], ["Ga", 0.3333, 0.1667, 0.383], ["Ga", 0.5, 0.5, 0.383], ["Ga", 0.6667, 0.8333, 0.383], ["Ga", 0.5, 0.0, 0.383], ["Ga", 0.6667, 0.3333, 0.383], ["Ga", 0.8333, 0.6667, 0.383], ["Ga", 0.8333, 0.1667, 0.383], ["N", 0.1667, 0.6667, 0.3691], ["N", 0.3333, 1.0, 0.3691], ["N", 0.1667, 0.1667, 0.3691], ["N", 0.3333, 0.5, 0.3691], ["N", 0.5, 0.8333, 0.3691], ["N", 0.5, 0.3333, 0.3691], ["N", 0.6667, 0.6667, 0.3691], ["N", 0.8333, 1.0, 0.3691], ["N", 0.6667, 0.1667, 0.3691], ["N", 0.8333, 0.5, 0.3691], ["N", 0.0, 0.8333, 0.3691], ["N", 1.0, 0.3333, 0.3691], ["H", 0.3333, 1.0, 0.347], ["H", 0.1667, 0.1667, 0.347], ["H", 0.3333, 0.5, 0.347], ["H", 0.5, 0.8333, 0.347], ["H", 0.6667, 0.6667, 0.347], ["H", 0.6667, 0.1667, 0.347], ["H", 0.8333, 0.5, 0.347], ["H", 0.0, 0.8333, 0.347], ["H", 1.0, 0.3333, 0.347], ["Ga", 0.9961, 0.498, 0.001], ["Ga", 0.1565, 0.8249, 0.9996], ["Ga", 0.9863, 0.99, 0.0008], ["Ga", 0.1675, 0.3342, 0.0004], ["Ga", 0.3316, 0.6686, 0.0], ["Ga", 0.3241, 0.1651, 0.9976], ["Ga", 0.5027, 0.5039, 0.9987], ["Ga", 0.6604, 0.8353, 0.0006], ["Ga", 0.4924, 0.9998, 0.9987], ["Ga", 0.6664, 0.3307, 0.0029], ["Ga", 0.8285, 0.6623, 0.9998], ["Ga", 0.8277, 0.1633, 0.9987], ["N", 0.1637, 0.6632, 0.0143], ["N", 0.3244, 0.9975, 0.0119], ["N", 0.1605, 0.1627, 0.014], ["N", 0.3353, 0.5027, 0.0134], ["N", 0.4932, 0.8363, 0.0143], ["N", 0.4953, 0.3313, 0.0127], ["N", 0.6656, 0.6682, 0.0137], ["N", 0.8259, 0.9996, 0.0151], ["N", 0.6602, 0.1607, 0.0142], ["N", 0.8315, 0.4982, 0.0152], ["N", 0.9941, 0.8269, 0.0142], ["N", 0.9973, 0.3312, 0.0133], ["Ga", 0.1667, 0.6663, 0.0563], ["Ga", 0.3322, 0.9999, 0.0553], ["Ga", 0.166, 0.166, 0.056], ["Ga", 0.334, 0.5007, 0.0559], ["Ga", 0.4993, 0.8343, 0.0562], ["Ga", 0.4984, 0.333, 0.0557], ["Ga", 0.6668, 0.667, 0.056], ["Ga", 0.8324, 0.0003, 0.0565], ["Ga", 0.666, 0.1648, 0.0563], ["Ga", 0.8338, 0.5005, 0.0569], ["Ga", 0.9993, 0.8324, 0.0563], ["Ga", 0.9995, 0.3326, 0.0559], ["N", 0.0, 0.5, 0.0702], ["N", 0.1667, 0.8333, 0.0702], ["N", 0.0, 0.0, 0.0702], ["N", 0.1667, 0.3333, 0.0702], ["N", 0.3333, 0.6667, 0.0702], ["N", 0.3333, 0.1667, 0.0702], ["N", 0.5, 0.5, 0.0702], ["N", 0.6667, 0.8333, 0.0702], ["N", 0.5, 0.0, 0.0702], ["N", 0.6667, 0.3333, 0.0702], ["N", 0.8333, 0.6667, 0.0702], ["N", 0.8333, 0.1667, 0.0702], ["Ga", 0.0, 0.5, 0.1126], ["Ga", 0.1667, 0.8333, 0.1126], ["Ga", 0.0, 0.0, 0.1126], ["Ga", 0.1667, 0.3333, 0.1126], ["Ga", 0.3333, 0.6667, 0.1126], ["Ga", 0.3333, 0.1667, 0.1126], ["Ga", 0.5, 0.5, 0.1126], ["Ga", 0.6667, 0.8333, 0.1126], ["Ga", 0.5, 0.0, 0.1126], ["Ga", 0.6667, 0.3333, 0.1126], ["Ga", 0.8333, 0.6667, 0.1126], ["Ga", 0.8333, 0.1667, 0.1126], ["N", 0.1667, 0.6667, 0.1265], ["N", 0.3333, 1.0, 0.1265], ["N", 0.1667, 0.1667, 0.1265], ["N", 0.3333, 0.5, 0.1265], ["N", 0.5, 0.8333, 0.1265], ["N", 0.5, 0.3333, 0.1265], ["N", 0.6667, 0.6667, 0.1265], ["N", 0.8333, 1.0, 0.1265], ["N", 0.6667, 0.1667, 0.1265], ["N", 0.8333, 0.5, 0.1265], ["N", 0.0, 0.8333, 0.1265], ["N", 1.0, 0.3333, 0.1265], ["Ga", 0.1667, 0.6667, 0.1689], ["Ga", 0.3333, 1.0, 0.1689], ["Ga", 0.1667, 0.1667, 0.1689], ["Ga", 0.3333, 0.5, 0.1689], ["Ga", 0.5, 0.8333, 0.1689], ["Ga", 0.5, 0.3333, 0.1689], ["Ga", 0.6667, 0.6667, 0.1689], ["Ga", 0.8333, 1.0, 0.1689], ["Ga", 0.6667, 0.1667, 0.1689], ["Ga", 0.8333, 0.5, 0.1689], ["Ga", 0.0, 0.8333, 0.1689], ["Ga", 1.0, 0.3333, 0.1689], ["N", 0.0, 0.5, 0.1828], ["N", 0.1667, 0.8333, 0.1828], ["N", 0.0, 0.0, 0.1828], ["N", 0.1667, 0.3333, 0.1828], ["N", 0.3333, 0.6667, 0.1828], ["N", 0.3333, 0.1667, 0.1828], ["N", 0.5, 0.5, 0.1828], ["N", 0.6667, 0.8333, 0.1828], ["N", 0.5, 0.0, 0.1828], ["N", 0.6667, 0.3333, 0.1828], ["N", 0.8333, 0.6667, 0.1828], ["N", 0.8333, 0.1667, 0.1828], ["Ga", 0.0, 0.5, 0.2252], ["Ga", 0.1667, 0.8333, 0.2252], ["Ga", 0.0, 0.0, 0.2252], ["Ga", 0.1667, 0.3333, 0.2252], ["Ga", 0.3333, 0.6667, 0.2252], ["Ga", 0.3333, 0.1667, 0.2252], ["Ga", 0.5, 0.5, 0.2252], ["Ga", 0.6667, 0.8333, 0.2252], ["Ga", 0.5, 0.0, 0.2252], ["Ga", 0.6667, 0.3333, 0.2252], ["Ga", 0.8333, 0.6667, 0.2252], ["Ga", 0.8333, 0.1667, 0.2252], ["N", 0.1667, 0.6667, 0.2391], ["N", 0.3333, 1.0, 0.2391], ["N", 0.1667, 0.1667, 0.2391], ["N", 0.3333, 0.5, 0.2391], ["N", 0.5, 0.8333, 0.2391], ["N", 0.5, 0.3333, 0.2391], ["N", 0.6667, 0.6667, 0.2391], ["N", 0.8333, 1.0, 0.2391], ["N", 0.6667, 0.1667, 0.2391], ["N", 0.8333, 0.5, 0.2391], ["N", 0.0, 0.8333, 0.2391], ["N", 1.0, 0.3333, 0.2391], ["H", 0.3333, 1.0, 0.2612], ["H", 0.1667, 0.1667, 0.2612], ["H", 0.3333, 0.5, 0.2612], ["H", 0.5, 0.8333, 0.2612], ["H", 0.6667, 0.6667, 0.2612], ["H", 0.6667, 0.1667, 0.2612], ["H", 0.8333, 0.5, 0.2612], ["H", 0.0, 0.8333, 0.2612], ["H", 1.0, 0.3333, 0.2612], ["Zr", 0.553, 0.7387, 0.8337], ["O", 0.3847, 0.3854, 0.9058], ["O", 0.9494, 0.9764, 0.7521], ["Al", 0.9699, 0.6285, 0.9416], ["O", 0.4968, 0.6737, 0.686], ["O", 0.6477, 0.8471, 0.742], ["N", 0.4512, 0.9755, 0.7543], ["O", 0.531, 0.9799, 0.6474], ["O", 0.8345, 0.3595, 0.7951], ["Zr", 0.9552, 0.7913, 0.7306], ["O", 0.675, 0.0638, 0.9105], ["O", 0.9573, 0.2166, 0.8105], ["Zr", 0.2882, 0.5516, 0.7898], ["Zr", 0.1462, 0.7769, 0.8165], ["Zr", 0.2819, 0.001, 0.7537], ["Al", 0.6331, 0.497, 0.8408], ["O", 0.454, 0.3581, 0.8463], ["N", 0.8435, 0.7108, 0.6495], ["O", 0.5713, 0.2235, 0.8065], ["Al", 0.8527, 0.0572, 0.8315], ["Al", 0.3465, 0.4992, 0.6677], ["Zr", 0.2231, 0.4192, 0.7293], ["Zr", 0.8208, 0.0204, 0.728], ["O", 0.632, 0.5975, 0.7242], ["N", 0.8525, 0.0068, 0.8719], ["O", 0.4796, 0.0286, 0.9566], ["Zr", 0.4499, 0.8137, 0.7317], ["O", 0.031, 0.0562, 0.8266], ["O", 0.1514, 0.8109, 0.6511], ["O", 0.8216, 0.6185, 0.9606], ["N", 0.7608, 0.4429, 0.85], ["N", 0.7001, 0.3897, 0.7453], ["N", 0.0247, 0.5341, 0.6535], ["Al", 0.1136, 0.1334, 0.9484], ["N", 0.6212, 0.5181, 0.8002], ["O", 0.184, 0.3432, 0.6476], ["N", 0.1581, 0.3082, 0.8621], ["Zr", 0.5153, 0.6845, 0.9346], ["O", 0.8132, 0.727, 0.7682], ["Al", 0.1923, 0.2018, 0.6665], ["O", 0.285, 0.9582, 0.9115], ["N", 0.9611, 0.9808, 0.9609], ["O", 0.8384, 0.8496, 0.6995], ["O", 0.3458, 0.6896, 0.9598], ["O", 0.1907, 0.497, 0.6896], ["O", 0.7648, 0.8938, 0.8138], ["O", 0.6218, 0.2564, 0.6438], ["Al", 0.8051, 0.8174, 0.878], ["N", 0.3162, 0.3346, 0.6963], ["Zr", 0.488, 0.372, 0.7268], ["Al", 0.2142, 0.6486, 0.6693], ["N", 0.6202, 0.426, 0.6874], ["Al", 0.041, 0.1375, 0.8808], ["N", 0.3165, 0.6194, 0.7438], ["Zr", 0.2701, 0.7761, 0.9293], ["N", 0.5114, 0.5077, 0.956], ["O", 0.5573, 0.8791, 0.8591], ["O", 0.49, 0.4992, 0.6473], ["Zr", 0.435, 0.3335, 0.7954], ["N", 0.8162, 0.167, 0.9571], ["O", 0.1725, 0.6337, 0.7976], ["O", 0.022, 0.1547, 0.9181], ["Zr", 0.5948, 0.6532, 0.765], ["Zr", 0.0064, 0.3339, 0.9395], ["N", 0.4216, 0.2086, 0.7583], ["O", 0.6989, 0.7804, 0.9097], ["Al", 0.1174, 0.242, 0.8246], ["O", 0.828, 0.5296, 0.9119], ["O", 0.6914, 0.8442, 0.6493], ["Zr", 0.8045, 0.9768, 0.936], ["Al", 0.504, 0.2757, 0.6663], ["Zr", 0.6068, 0.1856, 0.7653], ["Al", 0.7697, 0.4367, 0.7079], ["Zr", 0.6557, 0.6253, 0.6805], ["O", 0.1288, 0.7767, 0.9602], ["N", 0.1753, 0.3282, 0.9588], ["O", 0.7454, 0.1482, 0.8441], ["O", 0.9951, 0.4952, 0.9599], ["O", 0.659, 0.9969, 0.6945], ["N", 0.1457, 0.9211, 0.7871], ["Zr", 0.2974, 0.9535, 0.6823], ["Al", 0.3445, 0.3585, 0.9428], ["O", 0.0917, 0.375, 0.763], ["O", 0.6822, 0.3215, 0.963], ["N", 0.6387, 0.8398, 0.9605], ["N", 0.4089, 0.4479, 0.7585], ["O", 0.7922, 0.1528, 0.7565], ["Zr", 0.6539, 0.443, 0.9355], ["Al", 0.7282, 0.2881, 0.8288], ["O", 0.9023, 0.6194, 0.6995], ["O", 0.8258, 0.1834, 0.6479], ["O", 0.0354, 0.4081, 0.9012], ["N", 0.3014, 0.174, 0.9546], ["Al", 0.1614, 0.9336, 0.8821], ["N", 0.1617, 0.9217, 0.7153], ["Zr", 0.9479, 0.8928, 0.7962], ["O", 0.7975, 0.3044, 0.6924], ["Al", 0.8729, 0.8901, 0.6621], ["O", 0.9659, 0.8128, 0.8817], ["O", 0.3325, 0.639, 0.6447], ["O", 0.2164, 0.8765, 0.8532], ["Al", 0.657, 0.14, 0.6703], ["O", 0.9965, 0.2166, 0.7064], ["O", 0.0882, 0.6758, 0.9101], ["Al", 0.9272, 0.2831, 0.7787], ["Zr", 0.202, 0.522, 0.8732], ["Zr", 0.9761, 0.3266, 0.6745], ["O", 0.1915, 0.1074, 0.8815], ["O", 0.6823, 0.6677, 0.8563], ["Al", 0.6901, 0.031, 0.8745], ["O", 0.5534, 0.234, 0.9189], ["N", 0.4883, 0.7138, 0.7922], ["O", 0.2599, 0.345, 0.8042], ["O", 0.3475, 0.5861, 0.841], ["Al", 0.5411, 0.847, 0.6702], ["Al", 0.6534, 0.1582, 0.9402], ["Al", 0.3927, 0.1023, 0.9338], ["O", 0.0809, 0.5825, 0.853], ["Al", 0.3194, 0.2974, 0.8726], ["O", 0.3452, 0.6666, 0.9047], ["Al", 0.9702, 0.6642, 0.6635], ["Zr", 0.8175, 0.5347, 0.7794], ["N", 0.0328, 0.0439, 0.6518], ["Zr", 0.9264, 0.5975, 0.871], ["O", 0.3322, 0.1771, 0.6494], ["O", 0.9399, 0.7134, 0.819], ["O", 0.4877, 0.1328, 0.689], ["O", 0.975, 0.6453, 0.7539], ["N", 0.3511, 0.8079, 0.69]]}, "definitions": "The barrier for holes is the channel's valence edge less the insulator's, and that for electrons is the insulator's conduction edge less the channel's. By our own rule, the glass's valence edge passes over one filled level for every 20 anions, which in oxides usually puts it 0.2 to 0.7 eV under the highest, and with nitrogen can put it further. Its conduction edge passes over up to as many empty levels that are spread over fewer than ten atoms.", "run_times": ["r²SCAN and HSE06 on the channel's crystal (4 atoms): 11 s on 16 vCPUs (Intel Xeon).", "melt, quench and vibrations of the glass with PET-MAD, 6 runs (111 atoms): 904 to 1,406 s each on 4 vCPUs (Intel Xeon).", "r²SCAN relaxation of the glass in the DFT code, 6 runs (111 atoms): 122 to 848 s each on 16 vCPUs (AMD EPYC, Intel Xeon).", "levels of the glass in the DFT code, once with HSE06 and twice with dielectric-dependent PBE0, 6 runs (111 atoms): 263 to 396 s each on 16 vCPUs (AMD EPYC, Intel Xeon).", "melt and quench of the insulator on the channel with PET-MAD, 10 runs (297 atoms): 745 to 3,485 s each on 16 vCPUs (AMD EPYC, Intel Xeon).", "r²SCAN relaxation of the stack in the DFT code, 10 runs (387 atoms): 355 to 824 s each on 16 vCPUs (AMD EPYC, Intel Xeon)."]}